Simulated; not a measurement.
{"step": "N2O* → N2* + O*", "covered_by": "CH2CHCHCH2*, 2 in the cell, or 1.8 a nm²", "face": "Mo(110)", "about": "Part of a network of reactions for the thermal atomic layer deposition of Mo on itself. The slab was cut from the crystal at rev-vdW-DF2's lattice (a = 3.149 Å), and is 6.7 Å thick, with its lowest 50% of atoms held. In rev-vdW-DF2's tests of this slab with Cl, CO and an adatom, a finer k-mesh than the energies' moved an energy of adsorption by up to 0.03 eV (1.5%), a wider cell (where the site was the same) by 0.02 eV (0.8%), and more held layers by 0.02 eV (0.9%), where the percentages are of those energies' mean size. ", "method": "Plane-wave PAW DFT in our DFT code. rev-vdW-DF2 made the structures and vibrations, from starts that learned potentials proposed, and r²SCAN+rVV10, optB88-vdW and RPBE are single points on those structures. optB88-vdW is close kin to rev-vdW-DF2, so their agreement shows little. RPBE has no dispersion, so it binds large fragments too weakly, to the slab and to each other. A star marks what is adsorbed. Energies are electronic, with no zero-point energy unless they say so. PET-MAD ran with D3 dispersion. The slab is Mo64, with its lowest 32 atoms held, in a cell of 1.12 nm² by 22.5 Å, with a dipole correction. Its k-mesh is 2×2 shifted for structures and 3×3 for energies, which are extrapolated from a Gaussian smearing of 0.2 eV. Each energy had a search for lower electronic states. rev-vdW-DF2's also tested for a magnet, and the other methods have spin only where it found one. In a bond or a structure the slab's atoms are marked (s) and the layer's (l), and z is from the slab's highest atom under the layer alone. Atoms count as bonded within 1.22 times the sum of their covalent radii plus 0.1 Å, and hollows of different stacking aren't told apart. Wavenumbers are with the slab held still, so by the reduced mass the stretch of a bond to one of its atoms is too low, by up to about half where that atom is much the lighter. The layer is held still too, so the stretch of a heavy atom's bond to one of its light atoms can be several times too low. The layer's copies are spectators, and whatever the equation names is added to them. Every structure has that same count, which stay whole on the slab but are arranged anew, and its energy is taken against the layer alone, as its own search arranged it, which needn't be the lowest way. What is added can squeeze the spectators into the rest of a small cell, which can cost more than on a wide face at this coverage. Only a metal atom that is added, bare or in a complex, may bond to spectators, and not if one of its ligands is their like. Any other bond to one counts as another species, and so as another step. Whether such a layer would form, or last at a process's temperature, isn't tested here. Each reactant and product is at its lowest found, in a cell of its own with the whole layer. But N2O* was sought by landing the free molecule, so a lower form may lie behind a barrier. A path may pass through such a form, and the values still count from the given one.", "the_layer_alone_in_rev-vdW-DF2": {"copies_by_their_bonds": {"C to 2 Mo (×4); H to 1 Mo": 1, "C to 1 Mo; C to 2 Mo (×2); C to 3 Mo; H to 1 Mo (×2)": 1}}, "search": "The learned potential PET-MAD began 18 scans and 40 guesses with the bonds half made, and refined the lowest. DFT tried 2 of its lowest paths, and a lower one may exist. Moves between sites, of the spectators too, are taken to be faster than the step.", "known_errors": ["Against 15 barriers of small molecules on Ru, Rh, Ir and NiAl, derived from measurements (three are those of functionals that match molecular beams, one of them RPBE), the mean absolute error was 0.41 eV (46% of the mean size) in rev-vdW-DF2, 0.50 (55%) in r²SCAN+rVV10, 0.35 (39%) in optB88-vdW and 0.16 (18%) in RPBE. On average rev-vdW-DF2 put the 7 from the gas 0.56 eV (77%) too low, the 5 splittings on the surface 0.29 eV (31%) too low and the 3 recombinations 0.28 eV (22%) too high. In rev-vdW-DF2, 29 differences between them of over 0.2 eV (0.87 on average) were 58% off, and 86% had the right sign. So rev-vdW-DF2 missed our pass mark (0.2 eV and 25%, with differences under 50% off and 85% right in sign). RPBE met it. Trends between faces are barely tested. No measured case had a halogen, a precursor or a large ligand, or was on Mo or a silicide.", "That check is of clean faces. Among spectators only two values were checked, water's binding among O on Ru and CO's barrier to burning among O on Rh (with 0.44 of a layer, against the measured 0.5), and the mean absolute error was 0.18 eV (20% of the mean size) in rev-vdW-DF2, 0.33 (37%) in r²SCAN+rVV10, 0.18 (21%) in optB88-vdW and 0.27 (30%) in RPBE. These are too few for a pass.", "A lower arrangement may exist. A fragment that is no step's reactant has seldom had such a start.", "Of 161 random states and tops on covered faces, a search twice as long from another seed found one lower by over 0.1 eV for 29 (18%), by 1.12 eV at most, and only a higher one for 25. It found one for 1 of the 2 that had none.", "In 14 random cases with no spin in the narrower cells, VASP's r²SCAN+rVV10 gave the saddles' heights over their two ends within 0.008 eV of this program's on average (1.0% of their mean size), and 0.04 eV at worst."], "outcome": "On the lowest proposed path DFT found no saddle, and its start relaxed straight to the products. The top is no stationary point: DFT relaxed it with its reacting coordinates held where PET-MAD's path was highest, and with springs on any other bond within the adsorbate that was about to part.", "top_above_the_reactants_eV": {"covered": {"rev-vdW-DF2": -0.07, "r²SCAN+rVV10": -0.1, "optB88-vdW": -0.08, "RPBE": -0.01, "range": "0.09 eV, of values near zero (0.03 eV without RPBE)"}}, "top_above_the_free_molecule_eV": {"covered": {"rev-vdW-DF2": -2.94, "r²SCAN+rVV10": -3.19, "optB88-vdW": -3.05, "RPBE": -1.8, "range": "1.39 eV, 51% of their mean size (0.25 eV without RPBE)", "signs": "agree"}}, "top_above_the_products_eV": {"covered": {"rev-vdW-DF2": 3.28, "r²SCAN+rVV10": 3.57, "optB88-vdW": 3.2, "RPBE": 3.2, "range": "0.37 eV, 11% of their mean size (0.37 eV without RPBE)"}}, "reaction_energy_eV": {"covered": {"rev-vdW-DF2": -3.35, "r²SCAN+rVV10": -3.68, "optB88-vdW": -3.28, "RPBE": -3.21, "range": "0.47 eV, 14% of their mean size (0.40 eV without RPBE)", "signs": "agree"}}, "entrance": "PET-MAD pressed the molecule through the layer onto the slab and lifted it off in several ways, and DFT relaxed only the highest point of the lowest one or two, with the height of its centre held and springs that keep its bonds from stretching far, which can raise it. A point whose layer then moved by over 0.8 Å is passed over, so the easiest way in may be lower. It lay 4.7 Å from the slab, and at -0.16 eV against the free molecule in rev-vdW-DF2. So no clear barrier over the gas was seen, but the potential may hide one further in.", "rates": {"about": "By transition-state theory, at kT/h over the highest in free energy of the top and the two sides, with no tunnelling, diffusion or count of equivalent paths. Where two fragments meet, a constant is per site, and is to be multiplied by both coverages. The adsorbate's atoms vibrate harmonically on a rigid slab, with imaginary modes and those under 50 cm⁻¹ raised to that, which understates the entropy of what is loosely bound. They leave out the layer's own vibrations and the entropy of its arrangements.", "°C": [200, 300, 400], "forward": {"rev-vdW-DF2_zero_point_change_to_the_top_eV": -0.01, "rev-vdW-DF2_prefactor_over_the_top_at_300_°C_per_s": "3.8e+12", "log10_rate_constant_per_s": {"rev-vdW-DF2": [13.0, 13.1, 13.1], "r²SCAN+rVV10": [13.0, 13.1, 13.1], "optB88-vdW": [13.0, 13.1, 13.1], "RPBE": [12.8, 12.8, 12.8], "range": [0.2, 0.3, 0.3], "range_without_RPBE": [0.0, 0.0, 0.0]}}, "backward": {"rev-vdW-DF2_zero_point_change_to_the_top_eV": 0.01, "rev-vdW-DF2_prefactor_over_the_top_at_300_°C_per_s": "4.1e+12", "log10_rate_constant_per_s": {"rev-vdW-DF2": [-22.8, -16.5, -12.0], "r²SCAN+rVV10": [-26.3, -19.4, -14.5], "optB88-vdW": [-22.1, -15.9, -11.5], "RPBE": [-21.5, -15.6, -11.4], "range": [4.8, 3.8, 3.1], "range_without_RPBE": [4.2, 3.5, 3.0]}}, "from_the_gas": {"about": "Of an ideal gas that is trapped at every collision, and then either leaves or takes this step, on 15 sites a nm². It assumes a free way to where the path begins, which may be a ready hole in the layer, so the real chance may be orders of magnitude lower.", "collisions_per_site_and_s_at_10_Pa": [12000.0, 11000.0, 10000.0], "log10_chance_per_collision_if_the_way_in_is_free": {"rev-vdW-DF2": [0.0, 0.0, 0.0], "r²SCAN+rVV10": [0.0, 0.0, 0.0], "optB88-vdW": [0.0, 0.0, 0.0], "RPBE": [0.0, 0.0, 0.0], "range": [0.0, 0.0, 0.0], "range_without_RPBE": [0.0, 0.0, 0.0]}}}, "in_rev-vdW-DF2": {"apart": {"N2O*": "N to 3 Mo; N to 1 Mo; O to 1 Mo", "N2*": "N to 3 Mo (×2)", "O*": "O to 3 Mo"}, "along_the_path": {"top": {"eV_against_the_top_on_the_structures_mesh": 0.0, "parting_N2–O3_Å": 1.55, "bonded": "N to 3 Mo; N to 1 Mo; O to 2 Mo"}, "after": {"eV_against_the_top_on_the_structures_mesh": -1.71, "parting_N2–O3_Å": 3.08, "bonded": "N to 3 Mo; N to 1 Mo; O to 3 Mo"}}, "at_the_top": {"bonds_to_the_slab_Å": {"N1–Mo(s)": [2.03, 2.12, 2.19], "N2–Mo(s)": [2.21], "O3–Mo(s)": [2.02, 2.36]}, "own_bonds_Å": {"N1–N2": 1.32, "N2–O3": 1.55}, "bader_charge_e": -1.74, "bader_charges_e": {"N1": -0.82, "N2": -0.15, "O3": -0.77}, "work_function_eV": {"the_layer_alone": 3.87, "with_it": 4.05}, "wavenumbers_cm-1": "182 245 282 297 380 431 508 681 1092", "to_the_nearest_spectators_Å": ["O3–H(l) 2.11", "N2–H(l) 2.72"], "structure_Å": "N1 0.00 0.00 1.19; N2 1.13 -0.12 1.86; O3 1.44 -1.61 1.59; Mo(s) 1.57 0.84 -0.08; Mo(s) -0.26 -1.70 -0.04; Mo(s) -1.27 0.94 -0.08; Mo(s) 2.51 -1.82 -0.11; H(l) 1.10 -3.44 2.59; H(l) 3.78 -0.28 2.50"}}, "notes": ["On the clean face's lowest proposed path DFT found no saddle, as it only falls towards the products, so there is no top to compare.", "Where a top lies below the reactants or the products, the barrier is only the rise to the higher of those."], "doubts": ["Some of these results are doubtful; see the notes after them."], "notes_on_the_results": {"doubts": ["In rev-vdW-DF2 2 of 4 starts of N2O* didn't stay as they were. The lowest of those became N2* + O*, 2.62 eV below the given state, which may be short-lived.", "On PET-MAD 15 of 56 starts of N2O* broke up, so it may split where it reaches the slab, as most of those starts put it in a ready hole in the layer. Its state is only the lowest that stayed whole."]}, "run_times": ["a search for a fragment's layers with the learned potential PET-MAD (114 atoms): 840 s on 16 vCPUs (AMD EPYC).", "anneals by molecular dynamics, and relaxations with a learned potential, and not DFT (84 atoms): 120 s on one shared H100.", "relaxations with a learned potential, and not DFT (84 atoms): 2 s on one shared H100.", "rev-vdW-DF2 relaxation of a slab in our DFT code, 5 runs (84 atoms): 75 to 167 s each on 16 vCPUs (AMD EPYC, Intel Xeon).", "rev-vdW-DF2 single point on a slab in our DFT code, with a search for lower electronic states, 4 runs (84 to 87 atoms): 33 to 447 s each on 16 vCPUs (AMD EPYC, Intel Xeon).", "a search for a fragment's poses with the learned potential PET-MAD (67 atoms): 565 s on 16 vCPUs (AMD EPYC).", "a search for a step's saddles with the learned potential PET-MAD, 2 runs (67 to 87 atoms): 791 to 961 s each on 16 vCPUs (AMD EPYC).", "a search for a fragment's poses among spectators with the learned potential PET-MAD (87 atoms): 553 s on 16 vCPUs (AMD EPYC).", "rev-vdW-DF2 search for a saddle and its ends in our DFT code, with the learned potential PET-MAD choosing the steps (87 atoms): 678 s on 16 vCPUs (Intel Xeon).", "r²SCAN+rVV10 single point on a slab in our DFT code, with a search for lower electronic states, 2 runs (84 to 87 atoms): 206 to 371 s each on 16 vCPUs (AMD EPYC, Intel Xeon).", "optB88-vdW single point on a slab in our DFT code, with a search for lower electronic states, 2 runs (84 to 87 atoms): 70 to 124 s each on 16 vCPUs (AMD EPYC, Intel Xeon).", "RPBE single point on a slab in our DFT code, with a search for lower electronic states, 2 runs (84 to 87 atoms): 57 to 86 s each on 16 vCPUs (AMD EPYC, Intel Xeon).", "rev-vdW-DF2 force constants of an adsorbate by finite differences in our DFT code (87 atoms): 311 s on 16 vCPUs (AMD EPYC)."]}